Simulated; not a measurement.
{"formula": "LiTl3Mo2O8", "space_group": "P6_3mc", "property": "electric field gradients and quadrupole couplings", "method": {"name": "r²SCAN", "program": "dft", "known_error": "In our tests on 74 crystals, 83 quadrupole couplings of various elements lay typically 10% from the measured ones, and within 25% four times in five, though small ones can be far off."}, "notes": ["The gradients are for atoms at rest. Vzz is the tensor's principal value of largest size. A coupling is the size of eQVzz/h, for the isotope's tabulated quadrupole moment Q (Stone, IAEA, INDC(NDS)-0833, 2021). A site's number counts its element's sites in the structure's order.", "Spin–orbit coupling is left out, which can move the gradients at and beside Tl. In our tests it moved some heavy elements' by next to nothing, and Bi's in Bi₂Se₃ by over half.", "We haven't compared a gradient at Tl1, Tl2 and Tl3 with measurement, so the known error doesn't cover it.", "The remaining notes are on the crystal's structure and ground state.", "In a wide-gap oxide of Ti, V, Nb, Ta, Mo or W, the gap in r²SCAN is typically 0 to 15% below the measured edge of absorption, by our tests.", "With spin–orbit coupling a gap in r²SCAN is usually too narrow, so it needn't be nearer the real one than the gap without."], "structure": {"cell": {"a": 6.007, "c": 15.779}, "sites": [["Li", "2b", "1/3", "2/3", 0], ["Tl", "2a", 0, 0, 0.1021], ["Tl", "2a", 0, 0, 0.3575], ["Tl", "2b", "1/3", "2/3", 0.199], ["Mo", "2b", "1/3", "2/3", 0.5023], ["Mo", "2b", "1/3", "2/3", 0.7724], ["O", "2b", "1/3", "2/3", 0.391], ["O", "2b", "1/3", "2/3", 0.8824], ["O", "6c", 0.1711, 0.8289, 0.7366], ["O", "6c", 0.4932, 0.5068, 0.5421]], "relaxed_in": "r²SCAN", "starting_structure": "a measured one from the Crystallography Open Database"}, "values": {"sites": {"Li": {"Vzz_1e21_V_per_m2": 0.034, "asymmetry": 0.0, "Vzz_axis": "along c (towards a neighbouring O)", "isotope": "7Li", "quadrupole_coupling_size_MHz": 0.033, "highest_NQR_line_MHz": 0.017}, "Tl1": {"Vzz_1e21_V_per_m2": -3.82, "asymmetry": 0.0}, "Tl2": {"Vzz_1e21_V_per_m2": -16.7, "asymmetry": 0.0}, "Tl3": {"Vzz_1e21_V_per_m2": 0.99, "asymmetry": 0.0}, "Mo1": {"Vzz_1e21_V_per_m2": -2.24, "asymmetry": 0.0, "isotope": "95Mo", "quadrupole_coupling_size_MHz": 1.19, "highest_NQR_line_MHz": 0.357}, "Mo2": {"Vzz_1e21_V_per_m2": 1.97, "asymmetry": 0.0, "isotope": "95Mo", "quadrupole_coupling_size_MHz": 1.05, "highest_NQR_line_MHz": 0.314}, "O1": {"Vzz_1e21_V_per_m2": 1.17, "asymmetry": 0.0, "isotope": "17O", "quadrupole_coupling_size_MHz": 0.721, "highest_NQR_line_MHz": 0.216}, "O2": {"Vzz_1e21_V_per_m2": 0.71, "asymmetry": 0.0, "isotope": "17O", "quadrupole_coupling_size_MHz": 0.437, "highest_NQR_line_MHz": 0.131}, "O3": {"Vzz_1e21_V_per_m2": 1.23, "asymmetry": 0.43, "isotope": "17O", "quadrupole_coupling_size_MHz": 0.76, "highest_NQR_line_MHz": 0.221}, "O4": {"Vzz_1e21_V_per_m2": -2.11, "asymmetry": 0.77, "isotope": "17O", "quadrupole_coupling_size_MHz": 1.3, "highest_NQR_line_MHz": 0.358}}}, "ground_state": {"method": "r²SCAN", "program": "dft", "energy_above_hull_meV_per_atom": 0, "magnetic_order": "none"}, "run_times": {"this_property": ["r²SCAN single point with electric field gradients (28 atoms, 108 k-points): 33 s on 4 vCPUs (AMD EPYC)."]}}